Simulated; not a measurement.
{"material": "amorphous Ho₂Si₂O₇ on Si", "family": "amorphous insulators on silicon, germanium and other cubic channels", "design": {"channel": "Si", "host": "Si", "guest": "Ho", "share": 0.5, "nitrogen": 0}, "what": "one periodic stack of amorphous Ho₂Si₂O₇ and Si(001), with two interfaces", "formula": "Ho22O93Si110", "method": "A stack is periodic, with two abrupt interfaces on Si(001), and has no native oxide, interlayer, hydrogen or fixed charge. The insulator has just enough extra anions to take the electrons of the faces' cut bonds. The insulator was melted and quenched between the faces by the learned potential PET-MAD, with every mass set to 25 u, under restraints that keep the channel whole, its back bonds free of anions, the anions apart and the film unpolarised. Then r²SCAN relaxed it for up to about eight steps at one k-point, with the channel's inner planes held, and lined up the two sides by the potentials at their atoms. The insulator's edges are medians over 6 cells of the glass alone, which PET-MAD quenched and r²SCAN relaxed. They are from PBE0 with 1/ε∞ of exact exchange, in one snapshot of PET-MAD's zero-point and 300 K vibrations. The channel's edges are HSE06's at r²SCAN's lattice, with the valence edge raised as spin–orbit coupling raises r²SCAN's. The code is our DFT code, but for the channel's lattice and spin–orbit shift and the glass's ε∞, which are VASP's.", "check_against_measurements": {"summary": "This method failed its check, against internal photoemission from one group on 12 channels and photoemission from seven groups on silicon. Between channels, a change in the insulator's conduction edge over the channel's valence edge was 0.68 eV off (root mean square), where 0.5 was allowed and predicting no change gives 0.70. A change of insulator was 0.69 eV off for electrons, against 0.64, and 0.87 for holes, against 0.92. Without silica, both were about twice as far off as predicting no change. Against internal photoemission, the conduction edges of insulators other than silica lay 0.5 eV too low on silicon, on average, and 0.5 eV too high on germanium. Barriers for holes were 0.7 eV too high on average, and Al₂O₃'s and HfO₂'s on silicon 0.9 to 2.3 eV too high. Nine of the alloy channels weren't compared, SiGe among them. The channel's gap, which the barrier for electrons subtracts, is unchecked, as are the density, the permittivity and the bonds.", "properties": {}}, "known_limit": "Where our DFT code holds a lanthanide's 4f shell in the core, it uses pslibrary's PAW files with an added f projector. That projector was set by agreement with VASP, so a repeat in VASP isn't wholly independent.", "caveats": ["The potential feels no long-range field, and it sets where the ions near the interface end up, and so the interface's dipole. Melting eight pairs again in r²SCAN moved their mean barriers by up to 0.7 eV, and the standard errors leave that out.", "A stack has a gap if r²SCAN gives it over 0.3 eV at its one k-point. The others are averaged in, and the mean is unsound if they are the majority.", "The learned potential treated Ho as Y. DFT has Ho with its 4f shell in the core, so the edges leave out any 4f levels.", "By our own rule, a cell is partly crystallised if its cations' strongest Bragg peak is over half a perfect crystal's. Glassy ones have 0.15 to 0.4 of it, and some lie between.", "The hybrid's gaps of these glasses can miss those of real films by about 2 eV either way. Silica's is 9.9 eV against a measured 8.9 (Afanas'ev and Stesmans, 2000)."], "against_photoemission": "This very pair wasn't compared. In the check's Si₀.₆Hf₀.₄O₂ on Si, the insulator's conduction edge over the channel's valence edge is 0.28 eV above one group's measured value, and the barrier for holes is 1.22 eV above one group's measured value. In the check's SiO₂ on Si, the insulator's conduction edge over the channel's valence edge is 0.11 eV below the median of 3 series of measurements (whose values span 0.2 eV), and the barrier for holes is 1.13 eV above the median of 5 series of measurements (whose values span 0.5 eV). This design may miss by another amount.", "this_stack": {"electron_barrier_ev": 2.26, "hole_barrier_ev": 3.923, "r2scan_gap_at_one_k_point_ev": 1.3}, "mean_of_all_stacks": {"electron_barrier_ev": 2.072, "hole_barrier_ev": 4.111, "percent_with_a_gap": 100.0}, "partly_crystallised": false, "strongest_bragg_peak_of_the_cations": 0.171, "mean_atom_of_the_channel_faces": {"bonds_to_insulator_anions": 2.0, "bonds_to_insulator_cations": 0.0, "bonds_along_the_face": 0.0, "share_with_under_four_bonds": 0.0}, "largest_force_left_ev_angstrom": 0.169, "quench_ps": 13.8, "structure_from_learned_potential": {"lattice_angstrom": [[10.88, 0.0, 0.0], [0.0, 10.88, 0.0], [0.0, 0.0, 31.782]], "sites_fractional": [["Si", 0.0159, 0.0129, 0.4203], ["Si", 0.221, 0.2249, 0.4277], ["Si", 0.974, 0.483, 0.4291], ["Si", 0.2797, 0.7504, 0.4319], ["Si", 0.4801, 0.9678, 0.4338], ["Si", 0.7785, 0.2565, 0.4316], ["Si", 0.5179, 0.5051, 0.4261], ["Si", 0.7117, 0.7285, 0.4288], ["Si", 0.1202, 0.3755, 0.3866], ["Si", 0.3769, 0.1185, 0.3904], ["Si", 0.1313, 0.8598, 0.3876], ["Si", 0.3788, 0.6181, 0.3844], ["Si", 0.6306, 0.3623, 0.3873], ["Si", 0.8737, 0.1247, 0.3821], ["Si", 0.6139, 0.8716, 0.385], ["Si", 0.8684, 0.6273, 0.388], ["Si", 0.0001, 0.2515, 0.3413], ["Si", 0.2508, 0.9965, 0.3445], ["Si", 0.9985, 0.7463, 0.344], ["Si", 0.2467, 0.4983, 0.3432], ["Si", 0.4987, 0.2443, 0.3448], ["Si", 0.7445, 0.9967, 0.3428], ["Si", 0.497, 0.7464, 0.341], ["Si", 0.7482, 0.4972, 0.3436], ["Si", 0.125, 0.125, 0.2995], ["Si", 0.375, 0.375, 0.2995], ["Si", 0.125, 0.625, 0.2995], ["Si", 0.375, 0.875, 0.2995], ["Si", 0.625, 0.125, 0.2995], ["Si", 0.875, 0.375, 0.2995], ["Si", 0.625, 0.625, 0.2995], ["Si", 0.875, 0.875, 0.2995], ["Si", 0.0, 0.0, 0.2567], ["Si", 0.25, 0.25, 0.2567], ["Si", 0.0, 0.5, 0.2567], ["Si", 0.25, 0.75, 0.2567], ["Si", 0.5, 0.0, 0.2567], ["Si", 0.75, 0.25, 0.2567], ["Si", 0.5, 0.5, 0.2567], ["Si", 0.75, 0.75, 0.2567], ["Si", 0.125, 0.375, 0.2139], ["Si", 0.375, 0.125, 0.2139], ["Si", 0.125, 0.875, 0.2139], ["Si", 0.375, 0.625, 0.2139], ["Si", 0.625, 0.375, 0.2139], ["Si", 0.875, 0.125, 0.2139], ["Si", 0.625, 0.875, 0.2139], ["Si", 0.875, 0.625, 0.2139], ["Si", 0.0, 0.25, 0.1712], ["Si", 0.25, 0.0, 0.1712], ["Si", 0.0, 0.75, 0.1712], ["Si", 0.25, 0.5, 0.1712], ["Si", 0.5, 0.25, 0.1712], ["Si", 0.75, 0.0, 0.1712], ["Si", 0.5, 0.75, 0.1712], ["Si", 0.75, 0.5, 0.1712], ["Si", 0.125, 0.125, 0.1284], ["Si", 0.375, 0.375, 0.1284], ["Si", 0.125, 0.625, 0.1284], ["Si", 0.375, 0.875, 0.1284], ["Si", 0.625, 0.125, 0.1284], ["Si", 0.875, 0.375, 0.1284], ["Si", 0.625, 0.625, 0.1284], ["Si", 0.875, 0.875, 0.1284], ["Si", 0.9977, 0.0068, 0.0856], ["Si", 0.2478, 0.2512, 0.0854], ["Si", 0.9968, 0.5059, 0.0864], ["Si", 0.2457, 0.7519, 0.0865], ["Si", 0.501, 0.0037, 0.0842], ["Si", 0.7439, 0.2551, 0.0832], ["Si", 0.5012, 0.5024, 0.0836], ["Si", 0.7432, 0.7526, 0.085], ["Si", 0.1224, 0.3822, 0.0447], ["Si", 0.3793, 0.1356, 0.0417], ["Si", 0.1243, 0.8808, 0.0443], ["Si", 0.3702, 0.6312, 0.0435], ["Si", 0.6239, 0.3828, 0.0362], ["Si", 0.8749, 0.1323, 0.0415], ["Si", 0.6202, 0.8754, 0.0396], ["Si", 0.8697, 0.6279, 0.0434], ["Si", 0.9821, 0.2841, 0.0006], ["Si", 0.2711, 0.9869, 0.0039], ["Si", 0.9739, 0.7784, 0.0046], ["Si", 0.2595, 0.4907, 0.0018], ["Si", 0.4689, 0.2846, 0.9939], ["Si", 0.7689, 0.986, 0.0004], ["Si", 0.4666, 0.7721, 0.998], ["Si", 0.7748, 0.4914, 0.9944], ["O", 0.4088, 0.5143, 0.788], ["Ho", 0.5246, 0.1785, 0.6729], ["O", 0.958, 0.3533, 0.824], ["O", 0.7192, 0.5876, 0.5267], ["O", 0.2762, 0.2178, 0.5554], ["O", 0.1204, 0.1144, 0.4319], ["Ho", 0.004, 0.4237, 0.6122], ["Si", 0.4815, 0.6693, 0.6752], ["O", 0.9582, 0.793, 0.8039], ["O", 0.3541, 0.6952, 0.849], ["O", 0.1733, 0.2011, 0.6956], ["O", 0.3576, 0.9924, 0.5483], ["O", 0.0119, 0.5348, 0.4752], ["O", 0.6626, 0.3435, 0.5508], ["Si", 0.7848, 0.3187, 0.6735], ["O", 0.6048, 0.6935, 0.7828], ["Ho", 0.3254, 0.808, 0.5309], ["Si", 0.1144, 0.6403, 0.9309], ["O", 0.4994, 0.2386, 0.9469], ["O", 0.4023, 0.2927, 0.8127], ["O", 0.4935, 0.8722, 0.8128], ["Ho", 0.004, 0.1276, 0.7319], ["Si", 0.355, 0.9889, 0.5985], ["O", 0.4004, 0.442, 0.8723], ["O", 0.369, 0.8836, 0.9876], ["O", 0.1859, 0.7308, 0.7738], ["O", 0.7721, 0.4749, 0.8601], ["O", 0.7384, 0.5608, 0.9512], ["O", 0.1967, 0.4272, 0.823], ["O", 0.2506, 0.6763, 0.4753], ["O", 0.8706, 0.9238, 0.6716], ["O", 0.6309, 0.7146, 0.865], ["O", 0.2172, 0.7401, 0.9146], ["O", 0.2123, 0.051, 0.9621], ["Ho", 0.3774, 0.7052, 0.7712], ["O", 0.1594, 0.8586, 0.8429], ["Ho", 0.2735, 0.3995, 0.6757], ["O", 0.9537, 0.9757, 0.4661], ["O", 0.7112, 0.8157, 0.7226], ["O", 0.1228, 0.2187, 0.7873], ["Si", 0.7356, 0.246, 0.5811], ["O", 0.568, 0.7488, 0.6449], ["Ho", 0.177, 0.5289, 0.5187], ["O", 0.8698, 0.3768, 0.4455], ["Si", 0.1366, 0.1403, 0.9316], ["O", 0.0517, 0.8114, 0.6284], ["O", 0.3924, 0.5647, 0.6531], ["O", 0.7851, 0.2205, 0.8648], ["Ho", 0.5299, 0.4828, 0.5315], ["O", 0.7217, 0.7858, 0.4776], ["O", 0.7286, 0.8859, 0.8133], ["O", 0.1884, 0.3561, 0.6146], ["O", 0.8153, 0.0315, 0.7456], ["O", 0.1944, 0.6723, 0.567], ["Si", 0.7612, 0.9506, 0.7071], ["O", 0.9706, 0.5583, 0.5621], ["O", 0.7592, 0.1908, 0.476], ["Ho", 0.4856, 0.6132, 0.8974], ["Ho", 0.9722, 0.5626, 0.7129], ["Ho", 0.1224, 0.0753, 0.8392], ["O", 0.6205, 0.6122, 0.4376], ["O", 0.4952, 0.7022, 0.9546], ["Ho", 0.6366, 0.9163, 0.6166], ["O", 0.3624, 0.3913, 0.9851], ["O", 0.466, 0.4513, 0.4696], ["Si", 0.0092, 0.8641, 0.6739], ["Si", 0.1668, 0.2329, 0.5214], ["O", 0.4829, 0.0384, 0.6194], ["Ho", 0.5614, 0.3763, 0.7578], ["Ho", 0.2334, 0.6975, 0.6376], ["Si", 0.0268, 0.977, 0.5121], ["O", 0.8573, 0.8425, 0.8806], ["O", 0.8754, 0.8823, 0.9882], ["Ho", 0.7336, 0.0107, 0.5083], ["O", 0.0366, 0.0636, 0.9043], ["Si", 0.4329, 0.9812, 0.8431], ["O", 0.1011, 0.983, 0.6865], ["Ho", 0.3403, 0.1632, 0.7588], ["Si", 0.8719, 0.8819, 0.8322], ["Si", 0.2236, 0.0728, 0.6744], ["Si", 0.6829, 0.6766, 0.7377], ["Ho", 0.8357, 0.6292, 0.8965], ["O", 0.084, 0.1111, 0.5192], ["O", 0.3767, 0.7426, 0.7029], ["O", 0.3478, 0.4428, 0.5582], ["O", 0.7952, 0.5885, 0.7436], ["Si", 0.6575, 0.7239, 0.5216], ["O", 0.7296, 0.0471, 0.9565], ["O", 0.0819, 0.3514, 0.5321], ["O", 0.5607, 0.0037, 0.4736], ["O", 0.3728, 0.8638, 0.4493], ["Si", 0.101, 0.8334, 0.7933], ["O", 0.5713, 0.6044, 0.7122], ["Ho", 0.8377, 0.0585, 0.9017], ["O", 0.6581, 0.0167, 0.6789], ["O", 0.0294, 0.5852, 0.8952], ["O", 0.0162, 0.7582, 0.7078], ["O", 0.4061, 0.2952, 0.6271], ["O", 0.9078, 0.0266, 0.8312], ["O", 0.3518, 0.0517, 0.6993], ["O", 0.8896, 0.2268, 0.6904], ["O", 0.2284, 0.1897, 0.8943], ["O", 0.5098, 0.6949, 0.5236], ["O", 0.7057, 0.2615, 0.632], ["O", 0.8757, 0.3011, 0.5763], ["Si", 0.3129, 0.3247, 0.5884], ["O", 0.9143, 0.9393, 0.5427], ["O", 0.0577, 0.2397, 0.9582], ["Ho", 0.8631, 0.4322, 0.5208], ["O", 0.6886, 0.8332, 0.5546], ["Si", 0.2697, 0.7974, 0.8719], ["O", 0.4056, 0.3163, 0.7182], ["O", 0.1233, 0.8664, 0.5183], ["O", 0.1953, 0.5448, 0.959], ["O", 0.5465, 0.1554, 0.7587], ["O", 0.2415, 0.0582, 0.6243], ["O", 0.5402, 0.0764, 0.856], ["Si", 0.0835, 0.3651, 0.7964], ["Ho", 0.4247, 0.2358, 0.8859], ["Ho", 0.6947, 0.1136, 0.7994], ["O", 0.8796, 0.3838, 0.9838], ["O", 0.3646, 0.912, 0.8825], ["O", 0.0186, 0.7154, 0.9607], ["O", 0.1012, 0.973, 0.7756], ["O", 0.8597, 0.4463, 0.6627], ["O", 0.3242, 0.0505, 0.8183], ["O", 0.3401, 0.8403, 0.6065], ["O", 0.2354, 0.2694, 0.4767], ["Ho", 0.0041, 0.7596, 0.5646], ["O", 0.0683, 0.4291, 0.7514], ["O", 0.7257, 0.3168, 0.7962], ["Si", 0.8107, 0.3485, 0.8383], ["Si", 0.3462, 0.4278, 0.8239], ["Si", 0.6186, 0.7883, 0.8219], ["O", 0.1156, 0.5387, 0.6624], ["O", 0.6645, 0.3275, 0.7032], ["O", 0.7116, 0.1023, 0.5702]]}, "structure_after_r2scan": {"lattice_angstrom": [[10.88, 0.0, 0.0], [0.0, 10.88, 0.0], [0.0, 0.0, 31.782]], "sites_fractional": [["Si", 0.0162, 0.0207, 0.4226], ["Si", 0.2222, 0.2293, 0.428], ["Si", 0.9782, 0.4813, 0.4298], ["Si", 0.2787, 0.7608, 0.4276], ["Si", 0.4855, 0.9697, 0.4334], ["Si", 0.7782, 0.2611, 0.4318], ["Si", 0.5032, 0.5125, 0.4272], ["Si", 0.7089, 0.7241, 0.4279], ["Si", 0.1211, 0.3764, 0.3861], ["Si", 0.3788, 0.1217, 0.3914], ["Si", 0.1268, 0.8678, 0.3876], ["Si", 0.3762, 0.6247, 0.3821], ["Si", 0.6233, 0.3665, 0.3903], ["Si", 0.8735, 0.1288, 0.3829], ["Si", 0.6163, 0.8716, 0.3846], ["Si", 0.8698, 0.6262, 0.3891], ["Si", 0.0008, 0.2511, 0.341], ["Si", 0.2516, 0.9997, 0.3447], ["Si", 0.998, 0.7473, 0.3441], ["Si", 0.2469, 0.4989, 0.3422], ["Si", 0.4993, 0.2461, 0.345], ["Si", 0.7467, 0.9981, 0.3428], ["Si", 0.4998, 0.7485, 0.3399], ["Si", 0.7463, 0.4964, 0.3448], ["Si", 0.125, 0.125, 0.2995], ["Si", 0.375, 0.375, 0.2995], ["Si", 0.125, 0.625, 0.2995], ["Si", 0.375, 0.875, 0.2995], ["Si", 0.625, 0.125, 0.2995], ["Si", 0.875, 0.375, 0.2995], ["Si", 0.625, 0.625, 0.2995], ["Si", 0.875, 0.875, 0.2995], ["Si", 0.0, 0.0, 0.2567], ["Si", 0.25, 0.25, 0.2567], ["Si", 0.0, 0.5, 0.2567], ["Si", 0.25, 0.75, 0.2567], ["Si", 0.5, 0.0, 0.2567], ["Si", 0.75, 0.25, 0.2567], ["Si", 0.5, 0.5, 0.2567], ["Si", 0.75, 0.75, 0.2567], ["Si", 0.125, 0.375, 0.2139], ["Si", 0.375, 0.125, 0.2139], ["Si", 0.125, 0.875, 0.2139], ["Si", 0.375, 0.625, 0.2139], ["Si", 0.625, 0.375, 0.2139], ["Si", 0.875, 0.125, 0.2139], ["Si", 0.625, 0.875, 0.2139], ["Si", 0.875, 0.625, 0.2139], ["Si", 0.0, 0.25, 0.1712], ["Si", 0.25, 0.0, 0.1712], ["Si", 0.0, 0.75, 0.1712], ["Si", 0.25, 0.5, 0.1712], ["Si", 0.5, 0.25, 0.1712], ["Si", 0.75, 0.0, 0.1712], ["Si", 0.5, 0.75, 0.1712], ["Si", 0.75, 0.5, 0.1712], ["Si", 0.125, 0.125, 0.1284], ["Si", 0.375, 0.375, 0.1284], ["Si", 0.125, 0.625, 0.1284], ["Si", 0.375, 0.875, 0.1284], ["Si", 0.625, 0.125, 0.1284], ["Si", 0.875, 0.375, 0.1284], ["Si", 0.625, 0.625, 0.1284], ["Si", 0.875, 0.875, 0.1284], ["Si", 0.0002, 0.0041, 0.0853], ["Si", 0.2493, 0.2499, 0.0853], ["Si", 0.9988, 0.5031, 0.0861], ["Si", 0.2479, 0.7499, 0.0864], ["Si", 0.5033, 0.0012, 0.0839], ["Si", 0.748, 0.2521, 0.0829], ["Si", 0.5037, 0.5001, 0.0836], ["Si", 0.7439, 0.7515, 0.0848], ["Si", 0.1254, 0.3801, 0.0436], ["Si", 0.38, 0.1323, 0.0417], ["Si", 0.1261, 0.8768, 0.0436], ["Si", 0.3741, 0.6294, 0.0436], ["Si", 0.6276, 0.3792, 0.0361], ["Si", 0.8796, 0.1297, 0.0404], ["Si", 0.6242, 0.8753, 0.0381], ["Si", 0.8687, 0.6234, 0.0437], ["Si", 0.9888, 0.2793, 0.9988], ["Si", 0.2739, 0.9829, 0.0037], ["Si", 0.9749, 0.771, 0.0053], ["Si", 0.2663, 0.4886, 0.0018], ["Si", 0.4731, 0.2797, 0.9949], ["Si", 0.776, 0.9837, 0.9985], ["Si", 0.4702, 0.7689, 0.9977], ["Si", 0.7788, 0.4854, 0.9935], ["O", 0.431, 0.5016, 0.7896], ["Ho", 0.545, 0.1659, 0.6691], ["O", 0.9736, 0.3486, 0.8103], ["O", 0.7242, 0.5871, 0.5243], ["O", 0.2994, 0.2236, 0.5539], ["O", 0.1226, 0.1197, 0.4351], ["Ho", 0.025, 0.4156, 0.6072], ["Si", 0.4918, 0.6495, 0.6812], ["O", 0.9673, 0.7712, 0.8055], ["O", 0.3607, 0.6822, 0.8573], ["O", 0.1891, 0.1766, 0.6939], ["O", 0.366, 0.9868, 0.5442], ["O", 0.0307, 0.5235, 0.4758], ["O", 0.6766, 0.3498, 0.5502], ["Si", 0.806, 0.2993, 0.6714], ["O", 0.6268, 0.6827, 0.7801], ["Ho", 0.3323, 0.8055, 0.5241], ["Si", 0.1206, 0.6394, 0.9322], ["O", 0.506, 0.2336, 0.9478], ["O", 0.4213, 0.2741, 0.8115], ["O", 0.5048, 0.849, 0.8151], ["Ho", 0.02, 0.0895, 0.7264], ["Si", 0.366, 0.9762, 0.5941], ["O", 0.4161, 0.4245, 0.8717], ["O", 0.3725, 0.8805, 0.9872], ["O", 0.1941, 0.7048, 0.776], ["O", 0.8045, 0.4625, 0.8569], ["O", 0.7419, 0.5487, 0.9488], ["O", 0.2156, 0.4055, 0.8186], ["O", 0.2507, 0.6816, 0.4699], ["O", 0.9161, 0.9249, 0.6779], ["O", 0.6437, 0.6914, 0.8634], ["O", 0.2102, 0.7548, 0.9189], ["O", 0.2177, 0.0474, 0.9616], ["Ho", 0.3867, 0.6918, 0.7787], ["O", 0.1719, 0.8451, 0.8425], ["Ho", 0.2675, 0.3847, 0.6819], ["O", 0.9583, 0.9852, 0.4696], ["O", 0.7383, 0.7933, 0.7164], ["O", 0.1385, 0.1968, 0.7825], ["Si", 0.7505, 0.2443, 0.5775], ["O", 0.5617, 0.7222, 0.6444], ["Ho", 0.2226, 0.5094, 0.5047], ["O", 0.8694, 0.3811, 0.447], ["Si", 0.1471, 0.136, 0.9295], ["O", 0.0766, 0.7902, 0.626], ["O", 0.3883, 0.553, 0.6627], ["O", 0.8167, 0.2091, 0.8591], ["Ho", 0.5419, 0.4825, 0.5302], ["O", 0.7264, 0.7846, 0.4763], ["O", 0.7402, 0.8734, 0.8144], ["O", 0.2105, 0.3442, 0.6177], ["O", 0.82, 0.0163, 0.7452], ["O", 0.2063, 0.651, 0.5564], ["Si", 0.7838, 0.9334, 0.7046], ["O", 0.9584, 0.5613, 0.5669], ["O", 0.7601, 0.1882, 0.475], ["Ho", 0.5012, 0.5964, 0.8993], ["Ho", 0.9913, 0.5418, 0.7096], ["Ho", 0.1371, 0.0584, 0.8355], ["O", 0.6124, 0.6126, 0.4398], ["O", 0.4971, 0.6984, 0.9538], ["Ho", 0.6291, 0.8843, 0.6165], ["O", 0.369, 0.3886, 0.9855], ["O", 0.4357, 0.4721, 0.4717], ["Si", 0.0426, 0.8408, 0.6728], ["Si", 0.1791, 0.2373, 0.5242], ["O", 0.4941, 0.0218, 0.6161], ["Ho", 0.5786, 0.3661, 0.7536], ["Ho", 0.2538, 0.6606, 0.6233], ["Si", 0.0368, 0.9804, 0.5149], ["O", 0.8681, 0.8303, 0.8814], ["O", 0.8804, 0.8763, 0.9876], ["Ho", 0.7429, 0.0088, 0.5065], ["O", 0.0517, 0.0577, 0.9007], ["Si", 0.4438, 0.967, 0.8414], ["O", 0.1434, 0.9505, 0.6862], ["Ho", 0.364, 0.1485, 0.7561], ["Si", 0.8841, 0.8659, 0.8327], ["Si", 0.2492, 0.0543, 0.6719], ["Si", 0.706, 0.6582, 0.7357], ["Ho", 0.8503, 0.6156, 0.8958], ["O", 0.095, 0.1156, 0.5234], ["O", 0.4194, 0.7325, 0.7153], ["O", 0.3723, 0.4469, 0.5639], ["O", 0.8197, 0.5717, 0.7428], ["Si", 0.6632, 0.7235, 0.52], ["O", 0.7447, 0.0433, 0.9534], ["O", 0.1053, 0.3616, 0.5377], ["O", 0.5673, 0.9984, 0.4736], ["O", 0.3746, 0.8678, 0.4482], ["Si", 0.11, 0.8103, 0.794], ["O", 0.6007, 0.5773, 0.7098], ["Ho", 0.8558, 0.0496, 0.8992], ["O", 0.6843, 0.9921, 0.6728], ["O", 0.0441, 0.5825, 0.8945], ["O", 0.0348, 0.7333, 0.7059], ["O", 0.4312, 0.2816, 0.6273], ["O", 0.9264, 0.0078, 0.8301], ["O", 0.3812, 0.0448, 0.6951], ["O", 0.906, 0.2042, 0.6897], ["O", 0.2436, 0.1811, 0.8929], ["O", 0.5157, 0.6929, 0.5228], ["O", 0.7273, 0.2482, 0.6291], ["O", 0.8905, 0.298, 0.5719], ["Si", 0.3361, 0.3215, 0.5909], ["O", 0.9286, 0.9326, 0.5455], ["O", 0.0628, 0.2338, 0.9556], ["Ho", 0.8715, 0.4416, 0.522], ["O", 0.6949, 0.8298, 0.5538], ["Si", 0.2767, 0.7922, 0.876], ["O", 0.4187, 0.3069, 0.7176], ["O", 0.1355, 0.8701, 0.5171], ["O", 0.2086, 0.545, 0.958], ["O", 0.5641, 0.1442, 0.7551], ["O", 0.2563, 0.0451, 0.6214], ["O", 0.5502, 0.0646, 0.8529], ["Si", 0.1086, 0.3458, 0.7883], ["Ho", 0.4386, 0.2218, 0.8865], ["Ho", 0.7084, 0.1035, 0.7968], ["O", 0.8855, 0.3797, 0.9828], ["O", 0.3709, 0.9103, 0.8821], ["O", 0.0148, 0.6962, 0.9628], ["O", 0.1077, 0.9477, 0.7743], ["O", 0.8852, 0.4241, 0.6611], ["O", 0.3372, 0.0269, 0.8128], ["O", 0.35, 0.8255, 0.6003], ["O", 0.2344, 0.2824, 0.4774], ["Ho", 0.0209, 0.7494, 0.561], ["O", 0.1172, 0.4098, 0.7417], ["O", 0.7353, 0.3062, 0.794], ["Si", 0.8338, 0.3383, 0.8323], ["Si", 0.3655, 0.4085, 0.8228], ["Si", 0.6346, 0.77, 0.8212], ["O", 0.1253, 0.53, 0.657], ["O", 0.6833, 0.3093, 0.7003], ["O", 0.7211, 0.1057, 0.564]]}, "definitions": "The barrier for holes is the channel's valence edge less the insulator's, and that for electrons is the insulator's conduction edge less the channel's. By our own rule, the glass's valence edge passes over one filled level for every 20 anions, which in oxides usually puts it 0.2 to 0.7 eV under the highest, and with nitrogen can put it further. Its conduction edge passes over up to as many empty levels that are spread over fewer than ten atoms.", "run_times": ["r²SCAN and HSE06 on the channel's crystal in our DFT code (8 atoms): 26 s on 16 vCPUs (Intel Xeon).", "melt, quench and vibrations of the glass with PET-MAD, 6 runs (110 atoms): 1,459 to 1,512 s each on 4 vCPUs (AMD EPYC).", "r²SCAN relaxation of the glass in our DFT code, 6 runs (110 atoms): 157 to 407 s each on 16 vCPUs (AMD EPYC, Intel Xeon).", "levels of the glass in our DFT code, once with HSE06 and twice with dielectric-dependent PBE0, 6 runs (110 atoms): 217 to 561 s each on 16 vCPUs (AMD EPYC, Intel Xeon).", "melt and quench of the insulator on the channel with PET-MAD, 10 runs (225 atoms): 557 to 1,465 s each on 16 vCPUs (AMD EPYC, Intel Xeon).", "r²SCAN relaxation of the stack in our DFT code, 10 runs (225 atoms): 136 to 339 s each on 16 vCPUs (AMD EPYC, Intel Xeon)."]}